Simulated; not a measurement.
{"formula": "PbMgGeCl6", "space_group": "P-31c", "property": "Bader charges", "method": {"name": "r²SCAN+rVV10, with Bader's analysis of the density", "program": "our DFT code", "known_error": "In our tests on over 100 crystals, our DFT code's and VASP's mean charges of an element differed by 0.01 e in the median, and by about 0.3 e at most, in perchlorates, where our DFT code's match a calculation with all the electrons."}, "notes": ["A Bader charge is not an oxidation state: in a salt it's usually smaller, and in an alloy it also counts how the atoms share the space.", "Our own script averages the atoms' charges, and gives any maximum of the density on a bond between two like atoms of a non-metal or metalloid to those atoms.", "The values leave out spin–orbit coupling.", "The remaining notes are on the crystal's structure and ground state.", "Without spin–orbit coupling, the gap in r²SCAN+rVV10 of a halide of Tl or Pb is typically about 10% too narrow.", "With spin–orbit coupling a gap in r²SCAN+rVV10 is usually too narrow, so it needn't be nearer the real one than the gap without."], "structure": {"cell": {"a": 6.642, "c": 12.296}, "sites": [["Pb", "2b", 0, 0, 0], ["Mg", "2c", "1/3", "2/3", 0.25], ["Ge", "2d", "2/3", "1/3", 0.25], ["Cl", "12i", 0.0172, 0.3687, 0.1322]], "relaxed_in": "r²SCAN+rVV10", "starting_structure": "a calculated one from the Alexandria database"}, "values": {"mean_charges_e": {"Pb": 1.38, "Mg": 1.74, "Ge": 1.2, "Cl": -0.72}, "mean_basin_volumes_Å3": {"Pb": 24.4, "Mg": 5.5, "Ge": 16.1, "Cl": 31.3}}, "ground_state": {"method": "r²SCAN+rVV10", "program": "our DFT code", "energy_above_hull_meV_per_atom": 54, "magnetic_order": "none"}, "run_times": {"this_property": ["Our DFT code, r²SCAN+rVV10 single point with Bader charges (18 atoms, 108 k-points): 13 s on 16 vCPUs (Intel Xeon)."]}}